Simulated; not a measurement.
{"formula": "RhTe2S6", "space_group": "C2/m", "property": "electric field gradients and quadrupole couplings", "method": {"name": "r²SCAN+rVV10", "program": "dft", "known_error": "In our tests on 74 crystals, 83 quadrupole couplings of various elements lay typically 10% from the measured ones, and within 25% four times in five, though small ones can be far off."}, "notes": ["The gradients are for atoms at rest. Vzz is the tensor's principal value of largest size. A coupling is the size of eQVzz/h, for the isotope's tabulated quadrupole moment Q (Stone, IAEA, INDC(NDS)-0833, 2021). A site's number counts its element's sites in the structure's order.", "Spin–orbit coupling is left out, which can move the gradients at and beside Te. In our tests it moved some heavy elements' by next to nothing, and Bi's in Bi₂Se₃ by over half."], "caution": "Some of these results are doubtful; see the notes after them.", "structure": {"cell": {"a": 11.775, "b": 3.591, "c": 10.593, "beta": 114.55}, "sites": [["Rh", "2a", 0, 0, 0], ["Te", "4i", 0.34, 0, 0.6777], ["S", "4i", 0.0175, 0, 0.7866], ["S", "4i", 0.3313, 0, 0.3835], ["S", "4i", 0.3536, 0, 0.9186]], "relaxed_in": "r²SCAN+rVV10", "starting_structure": "a calculated one from the Alexandria database"}, "values": {"sites": {"Rh": {"Vzz_1e21_V_per_m2": 1.49, "asymmetry": 0.34}, "Te": {"Vzz_1e21_V_per_m2": -15.7, "asymmetry": 0.4}, "S1": {"Vzz_1e21_V_per_m2": 5.36, "asymmetry": 0.94, "Vzz_axis": "at 60° to its shortest bond (to Rh)", "isotope": "33S", "quadrupole_coupling_size_MHz": 8.99, "highest_NQR_line_MHz": 5.11}, "S2": {"Vzz_1e21_V_per_m2": -9.12, "asymmetry": 0.2, "Vzz_axis": "at 78° to its shortest bond (to Te)", "isotope": "33S", "quadrupole_coupling_size_MHz": 15.3, "highest_NQR_line_MHz": 7.7}, "S3": {"Vzz_1e21_V_per_m2": 12.3, "asymmetry": 0.53, "Vzz_axis": "at 76° to its shortest bond (to Rh)", "isotope": "33S", "quadrupole_coupling_size_MHz": 20.7, "highest_NQR_line_MHz": 10.8}}}, "ground_state": {"method": "r²SCAN+rVV10", "program": "dft", "energy_above_hull_meV_per_atom": 91, "magnetic_order": "none"}, "notes_on_the_results": {"notes": ["By Löwdin's projections, S1's p orbital along the axis of Vzz holds 1.41 electrons, and the two across it 1.53 each on average; S2's p orbital along the axis of Vzz holds 1.66 electrons, and the two across it 1.42 each on average; S3's p orbital along the axis of Vzz holds 1.25 electrons, and the two across it 1.56 each on average. These counts move charge from anions to cations, so they compare only between sites with like neighbours, and to about 0.03 electron. In our tests such counts followed large changes of a gradient, but not always those of about 10%.", "At Rh and Te, a coarser mesh of k-points may change the gradient by up to a quarter, or by 0.04 × 10²¹ V/m² where it is small.", "Where the asymmetry is near 1, Vzz's sign and axis say little."]}, "run_times": {"this_property": ["r²SCAN+rVV10 single point with electric field gradients, 2 runs (9 atoms): 15 s (972 k-points) and 29 s (2,100 k-points) on 16 vCPUs (AMD EPYC).", "r²SCAN+rVV10 single point (9 atoms, 480 k-points): 13 s on 16 vCPUs (AMD EPYC).", "Together these used 15 vCPU-minutes."]}}